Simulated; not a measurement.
{"formula": "Ti2MoNi9", "space_group": "P4/mmm", "property": "optical response and colour of a metal", "method": {"name": "r²SCAN", "program": "dft", "known_error": "In our tests on 21 metals, its reflectance near 633 nm missed the measured one by 4 percentage points in the median, but by 19 to 28 in copper, TiN and AuAl₂, and in an earlier test by 38 in VN."}, "notes": ["The spectrum is that of independent particles, without local fields or spin–orbit coupling. The free electrons' damping isn't calculated, but taken as 0.1 eV. The transitions between bands are smeared by 0.1 eV, and their lifetimes, which would smooth peaks and dips, are left out.", "A reflectance is a flat surface's at normal incidence, and the colour is that of its mirror reflection in daylight. They and ε are means over polarisations. The film is free-standing and has that mean ε, and the sunlight is AM1.5G. The sphere is far smaller than the wavelength, and a value for a range is a mean over photon energy.", "These are the figures of the magnetic order that is given, and can change much with that order. The plasma energy and colour can be far off if the moments are false.", "The lowest plasmon is taken as the first energy at which ε₁ rises through zero with an ε₂ under 2, or under 5 if that zero is sharp. The strongest peak of energy loss can lie far higher. Over 8 eV ε₁ often grazes zero, so the plasmon can be many eV wide, and another zero could have counted. Its energy hasn't been tested against measurement.", "The remaining notes are on the crystal's structure and ground state.", "r²SCAN can give a metal moments that are too large, or that the real one lacks, and can choose the wrong order."], "caution": "The crystal's structure or ground state is in some doubt; see the notes after the results.", "values": {"unscreened_plasma_energy_of_free_electrons_eV": 2.4, "least_unscreened_plasma_energy_over_polarisations_eV": 1.45, "polarisation_of_plasmon_and_onset": "across c", "lowest_plasmon_eV": 13.22, "interband_onset_eV": null, "reflectance_percent": {"450 nm": 68, "550 nm": 66, "633 nm": 65, "650 nm": 65}, "permittivity_at_633_nm": {"ε1": 8.9, "ε2": 51}, "interband_ε2": {"0.5 eV": 45, "0.75 eV": 28, "1 eV": 34, "1.25 eV": 44, "1.5 eV": 46, "2 eV": 51, "3 eV": 23, "5 eV": 6.7}, "colour_CIELAB": {"L*": 85, "a*": 0, "b*": -1, "C*": 1}, "sunlight_absorbed_by_an_opaque_piece_percent": 36, "daylight_through_a_10_nm_film_percent": 8, "width_of_hyperbolic_range_eV": 0.0, "absorption_of_a_small_sphere_in_water_um2_per_um3": {"400 to 700 nm": 7.3, "700 to 1350 nm": 2.2}, "mean_interband_ε2_from_800_to_2500_nm": 38}, "structure": {"cell": {"a": 3.583, "c": 10.775}, "sites": [["Ti", "2g", 0, 0, 0.335], ["Mo", "1a", 0, 0, 0], ["Ni", "1c", 0.5, 0.5, 0], ["Ni", "2e", 0, 0.5, 0.5], ["Ni", "2h", 0.5, 0.5, 0.3344], ["Ni", "4i", 0, 0.5, 0.1687]], "relaxed_in": "r²SCAN", "starting_structure": "a calculated one from the Alexandria database"}, "ground_state": {"method": "r²SCAN", "program": "dft", "energy_above_hull_meV_per_atom": 91, "magnetic_order": "ferromagnetic", "kind_of_order_is_decided_in_this_method": false}, "notes_on_the_results": {"notes": ["The free electrons' plasma energy is 2.40 eV (2.8 across c and 1.4 along c). The plasmon is given for light polarised across c, where the crystal conducts best. That polarisation's ε₁ first rises through zero at 0.56 eV, but with an ε₂ of 36 that is too damped to count as a plasmon. The lowest zero that is sharp, or has little loss, is the plasmon at 13.22 eV.", "Up to 8 eV, the mean ε₂ of the transitions between bands has a local peak of 51 at 2.0 eV. For light polarised across c, the ε₂ of the transitions between bands is already over 1 at 0.3 eV, the lowest energy that is looked at, so no onset is given. A clear window, in which it stays under 1 just above the plasmon, is looked for only where the plasmon lies under 5 eV.", "The absorption of a small sphere of it in water has no strong, clear peak between 0.5 and 5 eV, but rises to 72 μm² per μm³ by 5 eV. The sphere's plasmon needs ε₁ near −3.5 and a small ε₂.", "From 0.3 eV, the lowest energy that is looked at, to 0.56 eV, ε₁ is negative for one polarisation and positive for another. But to count as hyperbolic it has to be larger in size than ε₂ in both, and no such range is 0.05 eV wide. Within that stretch it comes nearest at 0.30 eV, where ε is −42 + 101i across c and 30 + 110i along c.", "The remaining notes are on the crystal's structure and ground state.", "The magnetic order is undecided, since the lowest states are too close to rank with confidence."]}, "run_times": {"this_property": ["r²SCAN single point with independent-particle optics (12 atoms, 784 k-points, 196-point k-mesh for the optics, 209 bands, k·p interpolation between the k-points, spin-polarised): 86 s on 16 vCPUs (Intel Xeon)."]}}